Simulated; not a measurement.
{"formula": "Rb2AgCu2Cl6", "space_group": "C2/m", "property": "relaxed structure and formation energy", "method": {"name": "r²SCAN+rVV10", "program": "dft"}, "notes": ["A learned potential took the relaxation's first steps, and DFT finished it. No distortion of lower symmetry was looked for, except any that an order of spins or orbitals brings, so the crystal may be unstable against one.", "The hull is built from a list of measured and predicted phases of these elements, in the same method. Most of those were relaxed by a learned potential and then loosely by DFT, which in a few left the potential's cell as it was.", "In our tests the cohesive energies of 22 transition metals missed by 0.4 eV per atom on average, and a compound carries its elements' errors in proportion.", "The states at the Fermi level are averaged over about 0.1 eV.", "A label such as Cl1 counts that element's sites, in the structure's order.", "The formation energy is relative to bcc Rb, fcc Ag, fcc Cu and Cl₂ molecules.", "Our list of phases has no other structure of this formula, so none was compared.", "r²SCAN binds monovalent Cu in halides too weakly against divalent Cu and the metal, by 0.3 to 0.5 eV for each Cu atom in our tests against measurement. So it makes the real CuCl, CuBr and CuI unstable, and halides with less Cu too stable.", "Without a U, r²SCAN+rVV10 can turn an insulating oxide or halide with moments into a metal.", "r²SCAN+rVV10 can give a metal moments that are too large, or that the real one lacks, and can choose the wrong order."], "values": {"formation_energy_eV_per_atom": -1.282, "energy_above_hull_meV_per_atom": 38, "cohesive_energy_eV_per_atom": 3.19, "band_gap_eV": 0.0, "states_at_fermi_level_per_eV_per_atom": 0.33, "unenhanced_sommerfeld_coefficient_mJ_per_K2_per_mol_of_atoms": 0.77, "density_g_per_cm3": 3.57, "volume_Å3_per_atom": 26.15, "magnetic_order": "antiferromagnetic", "kind_of_order_is_decided_in_this_method": true, "net_moment_μB_per_formula_unit": 0.0, "dimensions_of_bonding": 3, "is_polar": false, "nearest_neighbours_Å": {"Cu–Cl": 2.18, "Ag–Cl": 2.59, "Rb–Cl": 3.3}, "neighbours": {"Rb": "10 Cl at 3.30 to 3.91 Å and 1 Cu at 3.84 Å", "Ag": "6 Cl (4 at 2.59 and 2 at 2.89 Å) [AgCl₆ octahedron, uneven bonds, angles 81 to 99°]", "Cu": "3 Cl (1 at 2.18 and 2 at 2.20 Å) and 1 Cu at 2.69 Å [CuCl₃, with angles of 105 and 126°]", "Cl1": "1 Cu at 2.18 Å, 1 Ag at 2.89 Å (Cu–Cl–Ag 174°) and 4 Rb (1 at 3.31, 2 at 3.59 and 1 at 3.86 Å)", "Cl2": "1 Cu at 2.20 Å, 1 Ag at 2.59 Å (Cu–Cl–Ag 128°) and 3 Rb (1 at 3.30, 1 at 3.42 and 1 at 3.91 Å)"}, "lowest_mixture_of_other_formulas": [{"formula": "RbCuCl3", "space_group": "I4/mcm", "share_of_atoms": 0.682, "formation_energy_eV_per_atom": -1.451, "structure_is_from": "the Materials Project"}, {"formula": "AgCl", "space_group": "Fm-3m", "share_of_atoms": 0.136, "formation_energy_eV_per_atom": -0.673, "structure_is_from": "the Materials Project"}, {"formula": "Rb2AgCl3", "space_group": "Pnma", "share_of_atoms": 0.136, "formation_energy_eV_per_atom": -1.755, "structure_is_from": "the Materials Project"}, {"formula": "Cu", "share_of_atoms": 0.045}], "energy_above_that_mixture_meV_per_atom": 38}, "structure": {"cell": {"a": 12.854, "b": 7.03, "c": 7.14, "beta": 116.92}, "sites": [["Rb", "4i", 0.2247, 0, 0.7012], ["Ag", "2a", 0, 0, 0], ["Cu", "4i", 0.4392, 0, 0.2891], ["Cl", "4i", 0.2515, 0, 0.1845], ["Cl", "8j", 0.0446, 0.2519, 0.2922]], "relaxed_in": "r²SCAN+rVV10", "before_relaxation": {"source": "a calculated one from the Alexandria database", "space_group": "C2/m", "cell": {"a": 13.387, "b": 7.077, "c": 7.345, "beta": 116.44}, "sites": [["Rb", "4i", 0.2226, 0, 0.6989], ["Ag", "2a", 0, 0, 0], ["Cu", "4i", 0.4432, 0, 0.2804], ["Cl", "4i", 0.2632, 0, 0.1876], ["Cl", "8j", 0.0457, 0.2505, 0.2831]]}}, "notes_on_the_results": {"notes": ["Through its 6 Cl, Ag shares corners with 6 Cu. Through its 3 Cl, Cu shares corners with 3 Ag. That count leaves out Rb.", "Its Fermi level lies about 0.3 eV below a gap of about 2.2 eV, with 1 hole between them for every 11 atoms."], "on_the_method": {"known_error": "On compounds with a large volume per atom in our tests, it missed measured formation enthalpies by 0.06 eV per atom and volumes by 1.7% on average. Its competing phases and elements may have used any of our builds. Put on one zero, their energies agreed within 0.13 meV per atom in nine of ten, but about one magnetic run in fifty ended in another state."}}, "run_times": {"relaxation_and_ground_state": ["The learned potential PET-MAD, first guess at the structure, which DFT may not use (11 atoms): 11 s on 4 vCPUs (AMD EPYC).", "r²SCAN+rVV10 single point (11 atoms, 32 k-points, spin-polarised): 22 s on 4 vCPUs (Intel Xeon).", "r²SCAN+rVV10 single point, 16 runs: from 8 s (11 atoms, 128 k-points, spin-polarised, light settings) to 48 s (11 atoms, 336 k-points, spin-polarised) on 16 vCPUs (Intel Xeon), summing to 5.0 min.", "r²SCAN+rVV10 relaxation (11 atoms, 144 k-points, spin-polarised, 5 steps): 29 s on 16 vCPUs (Intel Xeon).", "r²SCAN+rVV10 single point with band energies (11 atoms, 336 k-points, bands at 229 k-points, spin-polarised): 78 s on 16 vCPUs (Intel Xeon).", "Together these used 1.9 vCPU-hours."]}}